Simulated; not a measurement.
{"formula": "Cs2RbTlBr6", "space_group": "P2_1/c", "property": "orbital make-up of the electronic states", "method": {"name": "r²SCAN+rVV10, with Löwdin's projections of the states", "program": "our DFT code", "known_error": "In our tests on 61 crystals, our DFT code and VASP agreed within 0.05 eV on a centre and 1 point on a share nine times in ten, but another choice of orbitals often changes a share by 10 to 60% of itself, and typically moves a centre by 0.1 eV, or by 0.3 for an early metal's d and 0.7 for a metal's p."}, "notes": ["Our DFT code projects the states on free atoms' orbitals, made orthogonal by Löwdin's method, and our own script averages over energy, so counts and shares are approximate.", "A shell's centre is the mean energy of the middle 80% of its filled states, over all its element's atoms, and its marks are the means around their 10% and 90% points. Its count includes its share of the bonds, so a formally empty shell has one too.", "Energies are from the valence-band top, and states are counted down to −17 eV. A shell may have gaps between its marks, so its centre is a mean and needn't be a level. Weight in a distant band can pull a mark far out, and the centre too.", "The shares of the highest filled and the lowest empty state are means over any states that are degenerate with them. Those within 0.3 eV can differ, since a flatter band nearby can outweigh that state.", "The rest of the states lies in shells that aren't named, such as most elements' outer s, or in no orbital, as between the atoms. Most metals' empty p shells aren't projected on, so their neighbours' counts and shares take in part of that weight.", "The empty d shell of Cs isn't projected on, so the other atoms' shares take in part of that weight.", "These states are calculated without spin–orbit coupling, which would split Br 4p, Cs 5p, Rb 4p and Tl 6p.", "The remaining notes are on the crystal's structure and ground state.", "The gap of a halide in r²SCAN+rVV10 is typically 25 to 35% too narrow, by our tests."], "structure": {"cell": {"a": 7.807, "b": 8.623, "c": 14.133, "beta": 123.44}, "sites": [["Cs", "4e", 0.2878, 0.0798, 0.7548], ["Rb", "2a", 0, 0, 0], ["Tl", "2d", 0.5, 0, 0.5], ["Br", "4e", 0.1964, 0.013, 0.2721], ["Br", "4e", 0.2382, 0.6641, 0.0361], ["Br", "4e", 0.3752, 0.2202, 0.0396]], "relaxed_in": "r²SCAN+rVV10", "starting_structure": "a calculated one from the Alexandria database"}, "values": {"filled_shells": {"Cs 5p": {"electrons_per_atom": 6.0, "centre_eV": -6.3, "lower_mark_eV": -6.4, "upper_mark_eV": -6.3}, "Rb 4p": {"electrons_per_atom": 6.0, "centre_eV": -8.98, "lower_mark_eV": -9.0, "upper_mark_eV": -8.9}, "Tl 6s": {"electrons_per_atom": 1.1, "centre_eV": -5.21, "lower_mark_eV": -10.4, "upper_mark_eV": -5.0}, "Tl 6p": {"electrons_per_atom": 1.4, "centre_eV": null, "lower_mark_eV": null, "upper_mark_eV": -1.9}, "Br 4p": {"electrons_per_atom": 5.5, "centre_eV": -0.72, "lower_mark_eV": -2.3, "upper_mark_eV": -0.1}}, "shares_within_0.3_eV_of_the_valence_band_top_percent": {"Br 4p": 98, "the rest": 2}, "shares_within_0.3_eV_of_the_conduction_band_bottom_percent": {"Br 4p": 52, "Tl 6s": 40, "the rest": 8}, "shares_of_the_highest_filled_state_percent": {"Br 4p": 98, "the rest": 2}, "shares_of_the_lowest_empty_state_percent": {"Br 4p": 45, "Tl 6s": 37, "the rest": 18}}, "ground_state": {"method": "r²SCAN+rVV10", "program": "our DFT code", "energy_above_hull_meV_per_atom": 29, "magnetic_order": "none"}, "notes_on_the_results": {"notes": ["Part of Tl 6p lies far down, among the s bands, which pull its lower mark down to −13.2 eV, and can pull its centre too, which comes out at −5.61 eV, so neither is given as a value.", "The highest energy at which Cs 5p holds most of the states is −6.25 eV, and the next band begins 1.15 eV above that. The highest energy at which Rb 4p holds most of the states is −8.90 eV, and the next band begins 2.50 eV above that."]}, "run_times": {"this_property": ["Our DFT code, r²SCAN+rVV10 single point with density of states (20 atoms, 36 k-points, 245-point k-mesh for the density of states): 61 s on 16 vCPUs (Intel Xeon)."]}}